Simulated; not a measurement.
{"formula": "IrPtGa2", "space_group": "P4/mmm", "property": "orbital make-up of the electronic states", "method": {"name": "r²SCAN, with Löwdin's projections of the states", "program": "our DFT code", "known_error": "In our tests on 61 crystals, our DFT code and VASP agreed within 0.05 eV on a centre and 1 point on a share nine times in ten, but another choice of orbitals often changes a share by 10 to 60% of itself, and typically moves a centre by 0.1 eV, or by 0.3 for an early metal's d and 0.7 for a metal's p."}, "notes": ["Our DFT code projects the states on free atoms' orbitals, made orthogonal by Löwdin's method, and our own script averages over energy, so counts and shares are approximate.", "A shell's centre is the mean energy of the middle 80% of its filled states, over all its element's atoms, and its marks are the means around their 10% and 90% points. Its count includes its share of the bonds, so a formally empty shell has one too.", "Energies are from the Fermi level, and states are counted down to −12 eV, or −17 for Ga 4s and Ga 4p. A shell may have gaps between its marks, so its centre is a mean and needn't be a level. Weight in a distant band can pull a mark far out, and the centre too.", "Densities of states are of both spins, and are converged to about 5%, except beside narrow peaks and in dips. Those at the Fermi level are averaged over about 0.1 eV, so beside a steep edge they take in its tail.", "The rest of the states lies in shells that aren't named, such as most elements' outer s, or in no orbital, as between the atoms. Most metals' empty p shells aren't projected on, so their neighbours' counts and shares take in part of that weight.", "These states are calculated without spin–orbit coupling, which would split Ir 5d and Pt 5d."], "structure": {"cell": {"a": 2.878, "c": 6.941}, "sites": [["Ir", "1a", 0, 0, 0], ["Pt", "1b", 0, 0, 0.5], ["Ga", "2h", 0.5, 0.5, 0.2388]], "relaxed_in": "r²SCAN", "starting_structure": "a calculated one from the Alexandria database"}, "values": {"filled_shells": {"Ir 5d": {"electrons_per_atom": 8.1, "centre_eV": -3.34, "lower_mark_eV": -6.3, "upper_mark_eV": -1.4}, "Pt 5d": {"electrons_per_atom": 9.0, "centre_eV": -4.06, "lower_mark_eV": -6.5, "upper_mark_eV": -2.1}, "Ga 4s": {"electrons_per_atom": 1.0, "centre_eV": -8.28, "lower_mark_eV": -11.1, "upper_mark_eV": -3.0}, "Ga 4p": {"electrons_per_atom": 2.2, "centre_eV": -5.35, "lower_mark_eV": -9.6, "upper_mark_eV": -1.6}}, "states_at_the_fermi_level_per_eV_per_atom": 0.25, "mean_states_per_eV_per_atom_in_ranges_from_the_fermi_level": {"−1.5 to 0 eV": 0.32, "−0.3 to 0 eV": 0.26, "0 to 0.3 eV": 0.22, "0 to 1.5 eV": 0.37}, "shares_at_the_fermi_level_percent": {"Ga 4p": 28, "Pt 5d": 23, "Ir 5d": 21, "Ga 4s": 19, "the rest": 9}, "states_at_the_fermi_level_per_eV_per_atom_of_its_element": {"Ir 5d": 0.21, "Pt 5d": 0.23, "Ga 4s": 0.095, "Ga 4p": 0.14}}, "ground_state": {"method": "r²SCAN", "program": "our DFT code", "energy_above_hull_meV_per_atom": 89, "magnetic_order": "none"}, "notes_on_the_results": {"notes": ["Within 1.5 eV of the Fermi level the density of states, per eV and atom and averaged over about 0.1 eV, is highest (0.67) at the lower end of that range. Within 1.5 eV of the Fermi level it is lowest (0.19) at +0.40 eV."]}, "run_times": {"this_property": ["Our DFT code, r²SCAN single point with density of states (4 atoms, 720 k-points, 5,290-point k-mesh for the density of states): 27 s on 4 vCPUs (Intel Xeon)."]}}